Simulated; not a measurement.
{"material": "amorphous Al₀.₆B₀.₄O₁.₅ on SiGe", "family": "amorphous insulators on silicon, germanium and other cubic channels", "design": {"channel": "SiGe", "host": "Al", "guest": "B", "share": 0.4, "nitrogen": 0}, "what": "one periodic stack of amorphous Al₀.₆B₀.₄O₁.₅ and SiGe(001), with two interfaces", "formula": "Al36B24Ge44O106Si44", "method": "A stack is periodic, with two abrupt interfaces on SiGe(001), and has no native oxide, interlayer, hydrogen or fixed charge. The insulator has just enough extra anions to take the electrons of the faces' cut bonds. The channel is an unstrained, ordered cell of eight atoms, and not a random alloy. The insulator was melted and quenched between the faces by the learned potential PET-MAD, with every mass set to 25 u, under restraints that keep the channel whole, its back bonds free of anions, the anions apart and the film unpolarised. Then r²SCAN relaxed it for up to about eight steps at one k-point, with the channel's inner planes held, and lined up the two sides by the potentials at their atoms. The insulator's edges are medians over 6 cells of the glass alone, which PET-MAD quenched and r²SCAN relaxed. They are from PBE0 with 1/ε∞ of exact exchange, in one snapshot of PET-MAD's zero-point and 300 K vibrations. The channel's edges are HSE06's at r²SCAN's lattice, with the valence edge raised as spin–orbit coupling raises r²SCAN's. The code is our DFT code, but for the channel's lattice and spin–orbit shift and the glass's ε∞, which are VASP's.", "check_against_measurements": {"summary": "This method failed its check, against internal photoemission from one group on 12 channels and photoemission from seven groups on silicon. Between channels, a change in the insulator's conduction edge over the channel's valence edge was 0.68 eV off (root mean square), where 0.5 was allowed and predicting no change gives 0.70. A change of insulator was 0.69 eV off for electrons, against 0.64, and 0.87 for holes, against 0.92. Without silica, both were about twice as far off as predicting no change. Against internal photoemission, the conduction edges of insulators other than silica lay 0.5 eV too low on silicon, on average, and 0.5 eV too high on germanium. Barriers for holes were 0.7 eV too high on average, and Al₂O₃'s and HfO₂'s on silicon 0.9 to 2.3 eV too high. Nine of the alloy channels weren't compared, SiGe among them. The channel's gap, which the barrier for electrons subtracts, is unchecked, as are the density, the permittivity and the bonds.", "properties": {}}, "caveats": ["The potential feels no long-range field, and it sets where the ions near the interface end up, and so the interface's dipole. Melting eight pairs again in r²SCAN moved their mean barriers by up to 0.7 eV, and the standard errors leave that out.", "A stack has a gap if r²SCAN gives it over 0.3 eV at its one k-point. The others are averaged in, and the mean is unsound if they are the majority.", "By our own rule, a cell is partly crystallised if its cations' strongest Bragg peak is over half a perfect crystal's. Glassy ones have 0.15 to 0.4 of it, and some lie between.", "The hybrid's gaps of these glasses can miss those of real films by about 2 eV either way. Silica's is 9.9 eV against a measured 8.9 (Afanas'ev and Stesmans, 2000)."], "this_stack": {"electron_barrier_ev": 0.862, "hole_barrier_ev": 6.581, "r2scan_gap_at_one_k_point_ev": 0.935}, "mean_of_all_stacks": {"electron_barrier_ev": 2.544, "hole_barrier_ev": 4.9, "percent_with_a_gap": 90.0}, "partly_crystallised": false, "strongest_bragg_peak_of_the_cations": 0.21, "mean_atom_of_the_channel_faces": {"bonds_to_insulator_anions": 2.188, "bonds_to_insulator_cations": 0.062, "bonds_along_the_face": 0.0, "share_with_under_four_bonds": 0.062}, "largest_force_left_ev_angstrom": 0.134, "quench_ps": 13.8, "structure_from_learned_potential": {"lattice_angstrom": [[11.106, 0.0, 0.0], [0.0, 11.106, 0.0], [0.0, 0.0, 33.007]], "sites_fractional": [["Si", 0.9788, 0.9699, 0.4196], ["Ge", 0.2549, 0.2607, 0.4202], ["Si", 0.0289, 0.5004, 0.4514], ["Ge", 0.2109, 0.7281, 0.426], ["Si", 0.513, 0.0172, 0.4151], ["Ge", 0.7225, 0.2313, 0.423], ["Si", 0.4634, 0.4712, 0.4202], ["Ge", 0.7773, 0.7623, 0.4123], ["Si", 0.0992, 0.3841, 0.3859], ["Ge", 0.3757, 0.129, 0.3761], ["Si", 0.1146, 0.8665, 0.3778], ["Ge", 0.3636, 0.6216, 0.3813], ["Si", 0.6098, 0.3722, 0.3791], ["Ge", 0.8743, 0.1201, 0.3809], ["Si", 0.6231, 0.8764, 0.3766], ["Ge", 0.8964, 0.5957, 0.3814], ["Si", 0.9994, 0.2508, 0.3395], ["Ge", 0.2439, 0.9966, 0.3377], ["Si", 0.9963, 0.7427, 0.3363], ["Ge", 0.2359, 0.4957, 0.339], ["Si", 0.5007, 0.2492, 0.3348], ["Ge", 0.7488, 0.0017, 0.3357], ["Si", 0.4964, 0.7453, 0.3384], ["Ge", 0.7435, 0.4985, 0.3383], ["Si", 0.1223, 0.125, 0.2944], ["Ge", 0.3778, 0.375, 0.2944], ["Si", 0.1223, 0.625, 0.2944], ["Ge", 0.3778, 0.875, 0.2944], ["Si", 0.6223, 0.125, 0.2944], ["Ge", 0.8778, 0.375, 0.2944], ["Si", 0.6223, 0.625, 0.2944], ["Ge", 0.8778, 0.875, 0.2944], ["Si", 0.0027, 0.0, 0.2524], ["Ge", 0.2472, 0.25, 0.2524], ["Si", 0.0027, 0.5, 0.2524], ["Ge", 0.2472, 0.75, 0.2524], ["Si", 0.5027, 0.0, 0.2524], ["Ge", 0.7472, 0.25, 0.2524], ["Si", 0.5027, 0.5, 0.2524], ["Ge", 0.7472, 0.75, 0.2524], ["Si", 0.1223, 0.375, 0.2103], ["Ge", 0.3778, 0.125, 0.2103], ["Si", 0.1223, 0.875, 0.2103], ["Ge", 0.3778, 0.625, 0.2103], ["Si", 0.6223, 0.375, 0.2103], ["Ge", 0.8778, 0.125, 0.2103], ["Si", 0.6223, 0.875, 0.2103], ["Ge", 0.8778, 0.625, 0.2103], ["Si", 0.0027, 0.25, 0.1682], ["Ge", 0.2472, 0.0, 0.1682], ["Si", 0.0027, 0.75, 0.1682], ["Ge", 0.2472, 0.5, 0.1682], ["Si", 0.5027, 0.25, 0.1682], ["Ge", 0.7472, 0.0, 0.1682], ["Si", 0.5027, 0.75, 0.1682], ["Ge", 0.7472, 0.5, 0.1682], ["Si", 0.1223, 0.125, 0.1262], ["Ge", 0.3778, 0.375, 0.1262], ["Si", 0.1223, 0.625, 0.1262], ["Ge", 0.3778, 0.875, 0.1262], ["Si", 0.6223, 0.125, 0.1262], ["Ge", 0.8778, 0.375, 0.1262], ["Si", 0.6223, 0.625, 0.1262], ["Ge", 0.8778, 0.875, 0.1262], ["Si", 0.0014, 0.0027, 0.0841], ["Ge", 0.2526, 0.2456, 0.0841], ["Si", 0.0059, 0.4998, 0.0824], ["Ge", 0.2475, 0.7494, 0.0841], ["Si", 0.5079, 0.0, 0.0826], ["Ge", 0.7494, 0.2421, 0.084], ["Si", 0.5081, 0.4978, 0.0852], ["Ge", 0.7508, 0.7477, 0.0839], ["Si", 0.1303, 0.3708, 0.0419], ["Ge", 0.3938, 0.1362, 0.0401], ["Si", 0.1219, 0.8754, 0.0427], ["Ge", 0.3941, 0.6347, 0.0458], ["Si", 0.615, 0.3619, 0.044], ["Ge", 0.9006, 0.1447, 0.041], ["Si", 0.6333, 0.8747, 0.041], ["Ge", 0.8902, 0.6354, 0.0412], ["Si", 0.1049, 0.2539, 0.9829], ["Ge", 0.2472, 0.0108, 0.0048], ["Si", 0.9836, 0.7858, 0.9967], ["Ge", 0.2715, 0.5007, 0.0085], ["Si", 0.4668, 0.2882, 0.9879], ["Ge", 0.777, 0.9971, 0.0035], ["Si", 0.4908, 0.7707, 0.0002], ["Ge", 0.7566, 0.491, 0.0108], ["O", 0.8197, 0.9344, 0.5691], ["Al", 0.855, 0.6504, 0.7981], ["O", 0.8378, 0.4321, 0.6339], ["O", 0.2835, 0.5593, 0.9008], ["Al", 0.3842, 0.8807, 0.9401], ["O", 0.2437, 0.2727, 0.6313], ["Al", 0.853, 0.2713, 0.6325], ["O", 0.9275, 0.1008, 0.7573], ["O", 0.0728, 0.1973, 0.5273], ["B", 0.8331, 0.0669, 0.7847], ["O", 0.6692, 0.7071, 0.492], ["O", 0.2205, 0.6376, 0.8045], ["B", 0.5694, 0.2045, 0.8518], ["B", 0.75, 0.5018, 0.615], ["O", 0.3107, 0.2053, 0.7329], ["O", 0.9628, 0.234, 0.6728], ["O", 0.394, 0.4151, 0.9831], ["O", 0.3433, 0.1196, 0.5707], ["Al", 0.1767, 0.6568, 0.9276], ["Al", 0.9978, 0.414, 0.7723], ["O", 0.1283, 0.4463, 0.8554], ["Al", 0.4638, 0.273, 0.7166], ["Al", 0.6169, 0.5889, 0.8656], ["Al", 0.5626, 0.4509, 0.5693], ["Al", 0.3602, 0.8959, 0.4868], ["Al", 0.0996, 0.6013, 0.8354], ["B", 0.1914, 0.9985, 0.9101], ["Al", 0.4913, 0.8541, 0.6894], ["O", 0.0494, 0.3075, 0.8074], ["O", 0.4252, 0.9348, 0.4409], ["O", 0.798, 0.2817, 0.9305], ["B", 0.7768, 0.7788, 0.8951], ["Al", 0.3016, 0.6984, 0.695], ["B", 0.125, 0.5115, 0.7068], ["O", 0.7294, 0.1291, 0.7853], ["O", 0.5077, 0.5896, 0.55], ["Al", 0.3278, 0.2707, 0.5866], ["B", 0.6068, 0.8114, 0.4963], ["O", 0.6784, 0.5488, 0.9688], ["O", 0.0443, 0.9351, 0.7813], ["Al", 0.7916, 0.3305, 0.8795], ["O", 0.5595, 0.8395, 0.5859], ["O", 0.2055, 0.8689, 0.6235], ["O", 0.2735, 0.3502, 0.546], ["O", 0.7724, 0.2775, 0.4704], ["O", 0.1165, 0.4502, 0.6697], ["O", 0.8791, 0.3542, 0.7464], ["O", 0.3188, 0.7589, 0.5741], ["B", 0.3177, 0.6606, 0.7816], ["O", 0.6554, 0.9185, 0.4895], ["Al", 0.7345, 0.0696, 0.5791], ["O", 0.4978, 0.1998, 0.6707], ["Al", 0.6011, 0.0625, 0.4988], ["O", 0.0805, 0.9564, 0.9042], ["Al", 0.2836, 0.4368, 0.8701], ["O", 0.6626, 0.4466, 0.5243], ["O", 0.9864, 0.2492, 0.9543], ["O", 0.6989, 0.2364, 0.6432], ["O", 0.5592, 0.1967, 0.75], ["O", 0.3394, 0.6109, 0.7421], ["O", 0.6703, 0.2041, 0.8765], ["O", 0.0178, 0.9602, 0.5337], ["O", 0.1864, 0.5796, 0.9731], ["B", 0.6752, 0.5946, 0.7759], ["O", 0.1339, 0.0983, 0.7446], ["O", 0.2583, 0.9856, 0.9462], ["Al", 0.9334, 0.4871, 0.5872], ["O", 0.4838, 0.1102, 0.8549], ["O", 0.5806, 0.3057, 0.9511], ["B", 0.3028, 0.262, 0.9316], ["Al", 0.4881, 0.5586, 0.7201], ["O", 0.6286, 0.0207, 0.6187], ["Al", 0.4134, 0.657, 0.9087], ["O", 0.4838, 0.9537, 0.9059], ["O", 0.4022, 0.7467, 0.7932], ["O", 0.1977, 0.3005, 0.9464], ["O", 0.4835, 0.7, 0.8584], ["O", 0.0863, 0.6313, 0.4411], ["Al", 0.2909, 0.9505, 0.6568], ["O", 0.2549, 0.9955, 0.5171], ["O", 0.6715, 0.1331, 0.5377], ["O", 0.2939, 0.7689, 0.917], ["O", 0.2506, 0.0492, 0.8784], ["O", 0.0489, 0.0291, 0.4563], ["Al", 0.6728, 0.1832, 0.934], ["O", 0.5266, 0.5318, 0.4582], ["O", 0.2745, 0.6708, 0.6386], ["B", 0.8868, 0.3143, 0.9588], ["B", 0.6714, 0.1602, 0.7493], ["O", 0.4456, 0.9236, 0.6399], ["Al", 0.9641, 0.2502, 0.5599], ["O", 0.8499, 0.971, 0.8088], ["O", 0.8899, 0.4991, 0.4671], ["O", 0.9331, 0.7772, 0.8131], ["O", 0.8606, 0.1664, 0.5903], ["O", 0.0481, 0.5833, 0.6002], ["O", 0.5125, 0.5335, 0.9041], ["O", 0.1448, 0.6336, 0.697], ["Al", 0.1023, 0.3045, 0.6462], ["B", 0.3232, 0.2458, 0.7731], ["O", 0.8975, 0.3859, 0.5433], ["O", 0.0446, 0.7495, 0.9519], ["O", 0.4815, 0.7987, 0.509], ["O", 0.3913, 0.4499, 0.832], ["O", 0.8751, 0.8733, 0.4334], ["O", 0.3902, 0.2031, 0.9515], ["B", 0.0364, 0.3605, 0.8436], ["O", 0.2852, 0.1971, 0.807], ["B", 0.2658, 0.7707, 0.6098], ["Al", 0.3247, 0.1601, 0.8556], ["Al", 0.1134, 0.059, 0.5024], ["O", 0.9374, 0.3479, 0.8668], ["O", 0.703, 0.6044, 0.8186], ["B", 0.4822, 0.9776, 0.8672], ["O", 0.6963, 0.7021, 0.8934], ["O", 0.0769, 0.6875, 0.8806], ["O", 0.0101, 0.3296, 0.6039], ["O", 0.4774, 0.3372, 0.5956], ["Al", 0.6259, 0.0983, 0.6705], ["O", 0.6969, 0.0558, 0.9601], ["O", 0.2344, 0.0745, 0.6814], ["B", 0.9434, 0.8918, 0.8015], ["O", 0.63, 0.4714, 0.6195], ["O", 0.877, 0.8796, 0.9833], ["B", 0.9195, 0.9421, 0.5508], ["O", 0.3664, 0.3718, 0.4351], ["O", 0.4917, 0.7374, 0.9509], ["O", 0.4039, 0.3421, 0.7714], ["O", 0.7693, 0.6393, 0.7541], ["O", 0.3195, 0.2882, 0.8887], ["Al", 0.0143, 0.8196, 0.9046], ["O", 0.5952, 0.9636, 0.6993], ["O", 0.2244, 0.2022, 0.4698], ["O", 0.494, 0.4174, 0.6932], ["O", 0.4813, 0.6912, 0.6899], ["O", 0.7391, 0.1544, 0.7134], ["O", 0.1166, 0.4591, 0.7422], ["B", 0.0411, 0.0413, 0.7611], ["O", 0.7023, 0.4554, 0.8846], ["Al", 0.8047, 0.4038, 0.4996], ["O", 0.4508, 0.0351, 0.5133], ["Al", 0.1347, 0.5913, 0.6413], ["Al", 0.5905, 0.5756, 0.5023], ["O", 0.6007, 0.1125, 0.4443], ["O", 0.3975, 0.8865, 0.9938], ["O", 0.5733, 0.5438, 0.7635], ["Al", 0.6174, 0.4571, 0.933], ["O", 0.3275, 0.8553, 0.7], ["O", 0.1093, 0.4262, 0.4826], ["B", 0.544, 0.9273, 0.6127], ["B", 0.3504, 0.0602, 0.5361], ["Al", 0.8842, 0.2252, 0.7193], ["O", 0.1272, 0.1168, 0.9946], ["O", 0.5415, 0.2997, 0.828], ["B", 0.2262, 0.1177, 0.7181], ["Al", 0.1832, 0.3113, 0.5069], ["O", 0.4681, 0.9055, 0.8343], ["O", 0.9721, 0.5467, 0.8051], ["O", 0.8734, 0.4011, 0.986], ["B", 0.4493, 0.7823, 0.8294], ["O", 0.8626, 0.8522, 0.895], ["B", 0.4495, 0.3682, 0.8108], ["Al", 0.4648, 0.7403, 0.5593], ["O", 0.7932, 0.5732, 0.5861], ["O", 0.253, 0.7898, 0.472], ["Al", 0.5603, 0.3321, 0.6435]]}, "structure_after_r2scan": {"lattice_angstrom": [[11.106, 0.0, 0.0], [0.0, 11.106, 0.0], [0.0, 0.0, 33.007]], "sites_fractional": [["Si", 0.9875, 0.9718, 0.4185], ["Ge", 0.2674, 0.2553, 0.4184], ["Si", 0.0453, 0.4891, 0.4493], ["Ge", 0.2125, 0.7234, 0.4231], ["Si", 0.5201, 0.0175, 0.4153], ["Ge", 0.7286, 0.2328, 0.4201], ["Si", 0.469, 0.4681, 0.4196], ["Ge", 0.7954, 0.767, 0.4051], ["Si", 0.1089, 0.3758, 0.3872], ["Ge", 0.3838, 0.1245, 0.3745], ["Si", 0.1192, 0.8658, 0.377], ["Ge", 0.3686, 0.6202, 0.3818], ["Si", 0.6146, 0.3728, 0.3783], ["Ge", 0.8784, 0.1203, 0.3806], ["Si", 0.6255, 0.8732, 0.3773], ["Ge", 0.9017, 0.5946, 0.3786], ["Si", 0.0011, 0.2518, 0.3392], ["Ge", 0.2457, 0.9959, 0.3366], ["Si", 0.9972, 0.7463, 0.3354], ["Ge", 0.2382, 0.4949, 0.3393], ["Si", 0.5033, 0.2511, 0.3341], ["Ge", 0.7493, 0.0014, 0.3356], ["Si", 0.4973, 0.7452, 0.338], ["Ge", 0.7443, 0.501, 0.337], ["Si", 0.1223, 0.125, 0.2944], ["Ge", 0.3778, 0.375, 0.2944], ["Si", 0.1223, 0.625, 0.2944], ["Ge", 0.3778, 0.875, 0.2944], ["Si", 0.6223, 0.125, 0.2944], ["Ge", 0.8778, 0.375, 0.2944], ["Si", 0.6223, 0.625, 0.2944], ["Ge", 0.8778, 0.875, 0.2944], ["Si", 0.0027, 0.0, 0.2524], ["Ge", 0.2472, 0.25, 0.2524], ["Si", 0.0027, 0.5, 0.2524], ["Ge", 0.2472, 0.75, 0.2524], ["Si", 0.5027, 0.0, 0.2524], ["Ge", 0.7472, 0.25, 0.2524], ["Si", 0.5027, 0.5, 0.2524], ["Ge", 0.7472, 0.75, 0.2524], ["Si", 0.1223, 0.375, 0.2103], ["Ge", 0.3778, 0.125, 0.2103], ["Si", 0.1223, 0.875, 0.2103], ["Ge", 0.3778, 0.625, 0.2103], ["Si", 0.6223, 0.375, 0.2103], ["Ge", 0.8778, 0.125, 0.2103], ["Si", 0.6223, 0.875, 0.2103], ["Ge", 0.8778, 0.625, 0.2103], ["Si", 0.0027, 0.25, 0.1682], ["Ge", 0.2472, 0.0, 0.1682], ["Si", 0.0027, 0.75, 0.1682], ["Ge", 0.2472, 0.5, 0.1682], ["Si", 0.5027, 0.25, 0.1682], ["Ge", 0.7472, 0.0, 0.1682], ["Si", 0.5027, 0.75, 0.1682], ["Ge", 0.7472, 0.5, 0.1682], ["Si", 0.1223, 0.125, 0.1262], ["Ge", 0.3778, 0.375, 0.1262], ["Si", 0.1223, 0.625, 0.1262], ["Ge", 0.3778, 0.875, 0.1262], ["Si", 0.6223, 0.125, 0.1262], ["Ge", 0.8778, 0.375, 0.1262], ["Si", 0.6223, 0.625, 0.1262], ["Ge", 0.8778, 0.875, 0.1262], ["Si", 0.9979, 0.0056, 0.0833], ["Ge", 0.2535, 0.2443, 0.0841], ["Si", 0.007, 0.4991, 0.0824], ["Ge", 0.2468, 0.7505, 0.0841], ["Si", 0.5062, 0.9999, 0.0819], ["Ge", 0.7503, 0.2408, 0.0839], ["Si", 0.5058, 0.4993, 0.0858], ["Ge", 0.7517, 0.7473, 0.084], ["Si", 0.1335, 0.3697, 0.0418], ["Ge", 0.3904, 0.1345, 0.0379], ["Si", 0.119, 0.8758, 0.0425], ["Ge", 0.3923, 0.6349, 0.0453], ["Si", 0.6147, 0.3637, 0.0454], ["Ge", 0.901, 0.149, 0.038], ["Si", 0.6324, 0.8724, 0.0406], ["Ge", 0.8913, 0.6339, 0.0405], ["Si", 0.1115, 0.2574, 0.9826], ["Ge", 0.2381, 0.0132, 0.0034], ["Si", 0.9827, 0.7855, 0.9971], ["Ge", 0.277, 0.4954, 0.0081], ["Si", 0.4792, 0.2892, 0.9907], ["Ge", 0.7766, 0.9934, 0.0042], ["Si", 0.4879, 0.7712, 0.0007], ["Ge", 0.7515, 0.4939, 0.0122], ["O", 0.8539, 0.9287, 0.5675], ["Al", 0.8642, 0.6533, 0.7993], ["O", 0.8552, 0.4344, 0.6309], ["O", 0.2846, 0.5558, 0.8984], ["Al", 0.3837, 0.8774, 0.9399], ["O", 0.2625, 0.2833, 0.6314], ["Al", 0.8727, 0.2738, 0.6302], ["O", 0.9458, 0.1046, 0.7552], ["O", 0.0935, 0.1987, 0.5271], ["B", 0.8535, 0.0712, 0.7835], ["O", 0.6731, 0.7116, 0.4932], ["O", 0.2225, 0.6269, 0.8025], ["B", 0.5715, 0.2005, 0.8531], ["B", 0.7671, 0.5043, 0.6121], ["O", 0.3285, 0.2022, 0.7302], ["O", 0.9815, 0.2393, 0.6714], ["O", 0.4041, 0.4145, 0.9825], ["O", 0.3492, 0.1096, 0.576], ["Al", 0.1783, 0.6519, 0.9279], ["Al", 0.003, 0.4201, 0.7706], ["O", 0.1255, 0.4376, 0.8573], ["Al", 0.4811, 0.2744, 0.715], ["Al", 0.624, 0.5868, 0.8678], ["Al", 0.5756, 0.4498, 0.5671], ["Al", 0.359, 0.8858, 0.4851], ["Al", 0.1073, 0.594, 0.8367], ["B", 0.1952, 0.9908, 0.9065], ["Al", 0.5078, 0.8572, 0.6868], ["O", 0.0652, 0.3127, 0.8033], ["O", 0.4292, 0.952, 0.445], ["O", 0.8139, 0.2631, 0.9289], ["B", 0.7768, 0.7784, 0.8973], ["Al", 0.3159, 0.7048, 0.6929], ["B", 0.1319, 0.5236, 0.7039], ["O", 0.7473, 0.1286, 0.7831], ["O", 0.5202, 0.5889, 0.5489], ["Al", 0.3457, 0.2663, 0.5866], ["B", 0.6135, 0.8173, 0.4951], ["O", 0.6732, 0.5576, 0.9706], ["O", 0.0627, 0.9373, 0.7777], ["Al", 0.7948, 0.3252, 0.8804], ["O", 0.5809, 0.8388, 0.5833], ["O", 0.2224, 0.8668, 0.6217], ["O", 0.2999, 0.3426, 0.5444], ["O", 0.7748, 0.2763, 0.4685], ["O", 0.1312, 0.4575, 0.6675], ["O", 0.8872, 0.3561, 0.7443], ["O", 0.3369, 0.7595, 0.5721], ["B", 0.32, 0.6558, 0.7808], ["O", 0.6607, 0.9239, 0.488], ["Al", 0.7651, 0.0618, 0.5756], ["O", 0.5181, 0.2027, 0.6691], ["Al", 0.6196, 0.073, 0.497], ["O", 0.0819, 0.9523, 0.9019], ["Al", 0.2813, 0.4239, 0.8724], ["O", 0.6759, 0.447, 0.5232], ["O", 0.0065, 0.2882, 0.9501], ["O", 0.7189, 0.2404, 0.6423], ["O", 0.5775, 0.1985, 0.7481], ["O", 0.3468, 0.6126, 0.7402], ["O", 0.6714, 0.2024, 0.8774], ["O", 0.0513, 0.9624, 0.5322], ["O", 0.1896, 0.5668, 0.9708], ["B", 0.6822, 0.5982, 0.7777], ["O", 0.1487, 0.0968, 0.7383], ["O", 0.2616, 0.988, 0.9425], ["Al", 0.9497, 0.4892, 0.5837], ["O", 0.4891, 0.1035, 0.8543], ["O", 0.5987, 0.3083, 0.9543], ["B", 0.3195, 0.2505, 0.9323], ["Al", 0.4992, 0.5615, 0.7202], ["O", 0.6542, 0.0199, 0.6157], ["Al", 0.4143, 0.6519, 0.9092], ["O", 0.4859, 0.9448, 0.9049], ["O", 0.4016, 0.7418, 0.7937], ["O", 0.2217, 0.2928, 0.9502], ["O", 0.4876, 0.6946, 0.8581], ["O", 0.0933, 0.6243, 0.4393], ["Al", 0.3128, 0.9566, 0.6508], ["O", 0.2833, 0.9992, 0.5162], ["O", 0.7125, 0.1296, 0.5339], ["O", 0.2938, 0.7642, 0.9165], ["O", 0.2549, 0.0291, 0.8723], ["O", 0.0597, 0.0284, 0.4557], ["Al", 0.679, 0.1806, 0.936], ["O", 0.5324, 0.529, 0.4581], ["O", 0.2945, 0.6698, 0.6365], ["B", 0.8921, 0.3177, 0.9577], ["B", 0.6891, 0.1597, 0.7472], ["O", 0.468, 0.9262, 0.6364], ["Al", 0.9815, 0.2493, 0.558], ["O", 0.8737, 0.9776, 0.8083], ["O", 0.9065, 0.4883, 0.466], ["O", 0.9493, 0.78, 0.8092], ["O", 0.884, 0.1629, 0.5904], ["O", 0.0656, 0.5845, 0.597], ["O", 0.516, 0.529, 0.904], ["O", 0.1563, 0.6441, 0.6931], ["Al", 0.1186, 0.3112, 0.6443], ["B", 0.3377, 0.2388, 0.7713], ["O", 0.9074, 0.3824, 0.5425], ["O", 0.0465, 0.7452, 0.9522], ["O", 0.4869, 0.8073, 0.5083], ["O", 0.3837, 0.4364, 0.8325], ["O", 0.8835, 0.8746, 0.4321], ["O", 0.4173, 0.2017, 0.9486], ["B", 0.0386, 0.3541, 0.8406], ["O", 0.2986, 0.1839, 0.8038], ["B", 0.284, 0.7702, 0.6075], ["Al", 0.3275, 0.1478, 0.8537], ["Al", 0.1422, 0.0686, 0.4976], ["O", 0.9325, 0.3324, 0.8588], ["O", 0.7115, 0.6076, 0.8205], ["B", 0.487, 0.9705, 0.8667], ["O", 0.6935, 0.7047, 0.8966], ["O", 0.0786, 0.683, 0.8803], ["O", 0.0276, 0.3319, 0.6019], ["O", 0.4959, 0.3343, 0.5945], ["Al", 0.6458, 0.1005, 0.6675], ["O", 0.6956, 0.0484, 0.9597], ["O", 0.2562, 0.0781, 0.6766], ["B", 0.9633, 0.895, 0.7993], ["O", 0.6471, 0.4727, 0.6171], ["O", 0.8769, 0.8768, 0.9814], ["B", 0.9536, 0.9394, 0.5487], ["O", 0.3727, 0.3688, 0.4362], ["O", 0.4883, 0.7335, 0.9513], ["O", 0.4145, 0.3375, 0.7709], ["O", 0.7763, 0.6415, 0.7557], ["O", 0.3176, 0.2721, 0.8878], ["Al", 0.0172, 0.8153, 0.9052], ["O", 0.6126, 0.9664, 0.6962], ["O", 0.2355, 0.1957, 0.4695], ["O", 0.5096, 0.4205, 0.6933], ["O", 0.4956, 0.6946, 0.6901], ["O", 0.757, 0.1518, 0.7114], ["O", 0.1135, 0.476, 0.7394], ["B", 0.0586, 0.0432, 0.7575], ["O", 0.7124, 0.4554, 0.8876], ["Al", 0.8164, 0.3988, 0.4975], ["O", 0.4782, 0.0773, 0.5188], ["Al", 0.1528, 0.5943, 0.6378], ["Al", 0.6025, 0.5749, 0.5004], ["O", 0.6097, 0.1157, 0.4423], ["O", 0.3936, 0.885, 0.993], ["O", 0.5789, 0.5506, 0.7651], ["Al", 0.6195, 0.4593, 0.9358], ["O", 0.3448, 0.8617, 0.6956], ["O", 0.1278, 0.4276, 0.4838], ["B", 0.5676, 0.9282, 0.6094], ["B", 0.3731, 0.0672, 0.538], ["Al", 0.8991, 0.2285, 0.717], ["O", 0.1177, 0.1143, 0.9885], ["O", 0.5442, 0.2955, 0.8288], ["B", 0.2446, 0.1178, 0.7136], ["Al", 0.2037, 0.3116, 0.5057], ["O", 0.4764, 0.8996, 0.8331], ["O", 0.9774, 0.546, 0.8059], ["O", 0.8559, 0.3974, 0.9844], ["B", 0.4532, 0.7769, 0.8294], ["O", 0.8665, 0.8453, 0.8926], ["B", 0.4509, 0.3615, 0.8119], ["Al", 0.4826, 0.7407, 0.557], ["O", 0.8109, 0.5781, 0.5842], ["O", 0.2523, 0.7861, 0.4698], ["Al", 0.5802, 0.3334, 0.6415]]}, "definitions": "The barrier for holes is the channel's valence edge less the insulator's, and that for electrons is the insulator's conduction edge less the channel's. By our own rule, the glass's valence edge passes over one filled level for every 20 anions, which in oxides usually puts it 0.2 to 0.7 eV under the highest, and with nitrogen can put it further. Its conduction edge passes over up to as many empty levels that are spread over fewer than ten atoms.", "run_times": ["r²SCAN and HSE06 on the channel's crystal in our DFT code (8 atoms): 40 s on 16 vCPUs (AMD EPYC).", "melt, quench and vibrations of the glass with PET-MAD, 6 runs (125 atoms): 1,230 to 2,895 s each on 4 vCPUs (AMD EPYC, Intel Xeon).", "r²SCAN relaxation of the glass in our DFT code, 6 runs (125 atoms): 151 to 278 s each on 16 vCPUs (AMD EPYC).", "levels of the glass in our DFT code, once with HSE06 and twice with dielectric-dependent PBE0, 6 runs (125 atoms): 172 to 465 s each on 16 vCPUs (AMD EPYC, Intel Xeon).", "melt and quench of the insulator on the channel with PET-MAD, 10 runs (254 atoms): 1,267 to 2,051 s each on 16 vCPUs (AMD EPYC).", "r²SCAN relaxation of the stack in our DFT code, 10 runs (254 atoms): 159 to 677 s each on 16 vCPUs (AMD EPYC, Intel Xeon)."]}